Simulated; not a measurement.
{"formula": "LaPd2As2", "space_group": "I4/mmm", "property": "optical response and colour of a metal", "method": {"name": "r²SCAN", "program": "dft", "known_error": "In our tests on 21 metals, its reflectance near 633 nm missed the measured one by 4 percentage points in the median, but by 19 to 28 in copper, TiN and AuAl₂, and in an earlier test by 38 in VN."}, "notes": ["The spectrum is that of independent particles, without local fields or spin–orbit coupling. The free electrons' damping isn't calculated, but taken as 0.1 eV. The transitions between bands are smeared by 0.1 eV, and their lifetimes, which would smooth peaks and dips, are left out.", "A reflectance is a flat surface's at normal incidence, and the colour is that of its mirror reflection in daylight. They and ε are means over polarisations. The film is free-standing and has that mean ε, and the sunlight is AM1.5G. The sphere is far smaller than the wavelength, and a value for a range is a mean over photon energy.", "r²SCAN misplaces the f levels of La, so the transitions from or to them are unreliable.", "The lowest plasmon is taken as the first energy at which ε₁ rises through zero with an ε₂ under 2, or under 5 if that zero is sharp. The strongest peak of energy loss can lie far higher.", "The remaining notes are on the crystal's structure and ground state.", "A real form can lie above another if it is made at high pressure or temperature. DFT can also misrank two forms, as r²SCAN puts rutile above anatase, and hcp Co above bcc."], "caution": "The crystal's structure or ground state is in some doubt; see the notes after the results.", "values": {"unscreened_plasma_energy_of_free_electrons_eV": 4.15, "least_unscreened_plasma_energy_over_polarisations_eV": 3.87, "polarisation_of_plasmon_and_onset": "along c", "lowest_plasmon_eV": 3.12, "interband_onset_eV": null, "width_of_clear_window_above_plasmon_eV": 0.0, "reflectance_percent": {"450 nm": 47, "550 nm": 50, "633 nm": 48, "650 nm": 49}, "permittivity_at_633_nm": {"ε1": 2.9, "ε2": 12}, "interband_ε2": {"0.5 eV": 27, "0.75 eV": 29, "1 eV": 30, "1.25 eV": 23, "1.5 eV": 19, "2 eV": 12, "3 eV": 9.5, "5 eV": 7.7}, "colour_CIELAB": {"L*": 75, "a*": -1, "b*": 2, "C*": 3}, "sunlight_absorbed_by_an_opaque_piece_percent": 48, "daylight_through_a_10_nm_film_percent": 33, "width_of_hyperbolic_range_eV": 0.0, "absorption_of_a_small_sphere_in_water_um2_per_um3": {"400 to 700 nm": 19, "700 to 1350 nm": 6.6}, "mean_interband_ε2_from_800_to_2500_nm": 27}, "structure": {"cell": {"a": 4.338, "c": 10.403}, "sites": [["La", "2a", 0, 0, 0], ["Pd", "4d", 0, 0.5, 0.25], ["As", "4e", 0, 0, 0.3794]], "relaxed_in": "r²SCAN", "starting_structure": "a calculated one from the Materials Project"}, "ground_state": {"method": "r²SCAN", "program": "dft", "energy_above_hull_meV_per_atom": 24, "magnetic_order": "none"}, "notes_on_the_results": {"notes": ["The free electrons' plasma energy is 4.15 eV (3.9 across c and 4.7 along c). The plasmon is given for light polarised along c, where the crystal conducts best. That polarisation's ε₁ first rises through zero at 0.72 eV, but with an ε₂ of 50 that is too damped to count as a plasmon. The lowest zero that is sharp, or has little loss, is the plasmon at 3.12 eV. By axis, the lowest plasmons are: none under 8 eV (a zero at 1.16 eV is too damped) across c and 3.12 eV (a zero at 0.72 eV is too damped) along c.", "Up to 8 eV, the mean ε₂ of the transitions between bands has a local peak of 31 at 0.7 eV. For light polarised along c, the ε₂ of the transitions between bands is already over 1 at 0.3 eV, the lowest energy that is looked at, so no onset is given. It is over 1 at the plasmon, so no clear window, in which it would stay under 1, opens there.", "At 633 nm, by axis, ε is 8.8 + 12i across c and −9.1 + 12i along c. Depending on the polarisation, it reflects 40% across c and 65% along c, a contrast of 25 points.", "Between 0.5 and 5 eV, a small sphere of it in water absorbs with its most prominent peak at 3.06 eV, where its cross-section for each volume is 36 μm² per μm³ and ε is −1.2 + 5.2i for the polarisation that absorbs most. By 5 eV that cross-section has risen further, to 48. The sphere's plasmon needs ε₁ near −3.5 and a small ε₂.", "From 1.17 eV to 2.85 eV, ε₁ is negative for one polarisation and positive for another, and that is the widest of several such stretches. But to count as hyperbolic it has to be larger in size than ε₂ in both, and no such range is 0.05 eV wide. Within that stretch it comes nearest at 1.88 eV, where ε is 8.4 + 11i across c and −12 + 12i along c.", "The remaining notes are on the crystal's structure and ground state.", "The crystal lies 24 meV per atom above another structure of this formula, one built by analogy with a form of LaNi₂As₂, in space group P4/nmm."]}, "run_times": {"this_property": ["r²SCAN single point with independent-particle optics (5 atoms, 600 k-points, 51 empty bands): 4.5 min on 4 vCPUs (Intel Xeon)."]}}